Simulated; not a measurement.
{"formula": "K2FeF6", "space_group": "C2/m", "property": "effective masses", "method": {"name": "r²SCAN+U without spin–orbit coupling or phonons, as the bare bands' conductivity masses, averaged over each edge's carriers at 300 K", "program": "The DFT code and BoltzTraP2 26.3.1"}, "notes": ["A carrier's mass is the harmonic mean over directions.", "The distance to the next band is the least at one k-point, among the states within 0.1 eV of the edge.", "The masses are averaged over magnetic domains.", "A density-of-states mass is that of one band with both spins which would hold as many carriers.", "The moments are held in their order, which a real crystal may have lost at 300 K. Another order, even of nearly the same energy, can halve or double a heavy mass.", "Values are capped at 50 mₑ. A heavier mass is only rough, and the interpolation's noise can make it far too light.", "These masses can depend strongly on the U, and with the same U two codes differed by a quarter in one of our tests. Real carriers in such a crystal may hop as small polarons, which are left out.", "Coordinates of k are in the reciprocal axes of the conventional cell.", "The remaining notes are on the crystal's structure and ground state.", "In our tests on five chlorides and bromides, the gap in r²SCAN with a U was up to 1.5 eV too narrow. We have tested no fluoride, whose gap may be several eV too narrow.", "r²SCAN+U can choose the wrong magnetic order, or give one to a crystal that really has none.", "With a U, an order of the d orbitals can distort a crystal far more than it really does."], "caution": "Some of these results are doubtful; see the notes after them.", "values": {"electron_mass_mₑ": 6.3, "electron_masses_by_direction_mₑ": {"along b": 2.5, "along c": 20, "along a": "over 50"}, "electron_density_of_states_mass_mₑ": 6.7, "effective_density_of_conduction_states_at_300_K_per_cm3": 4.4e+20, "conduction_bottom_at": "near k = (0.09, 0.49, −0.5)", "distance_to_the_next_conduction_band_of_its_spin_eV": "over 5", "distance_to_the_conduction_bottom_of_the_other_spin_eV": 1.71, "hole_mass_mₑ": 7.0, "hole_masses_by_direction_mₑ": {"along a": 2.7, "along b": 17, "along c": "over 50"}, "hole_density_of_states_mass_mₑ": 9.1, "effective_density_of_valence_states_at_300_K_per_cm3": 6.9e+20, "valence_top_at": "Γ", "distance_to_the_next_valence_band_of_its_spin_eV": 1.13, "distance_to_the_valence_top_of_the_other_spin_eV": 1.03}, "structure": {"cell": {"a": 9.987, "b": 5.513, "c": 4.602, "beta": 90.46}, "sites": [["K", "4i", 0.3256, 0, 0.7109], ["Fe", "2a", 0, 0, 0], ["F", "4i", 0.1676, 0, 0.2184], ["F", "8j", 0.0696, 0.2334, 0.7751]], "relaxed_in": "r²SCAN+U (U = 2.5 eV on Fe)", "starting_structure": "a calculated one, made by putting other elements into a structure from the Materials Project or the Crystallography Open Database and relaxing it with the learned potential PET-OMat"}, "ground_state": {"method": "r²SCAN+U", "program": "dft", "energy_above_hull_meV_per_atom": 0, "magnetic_order": "ferromagnetic", "kind_of_order_is_decided_in_this_method": false}, "notes_on_the_results": {"notes": ["Electrons, whose edge lies at a point near k = (0.09, 0.49, −0.5): 2.48 mₑ along b, 19.5 along c and 53 along a, with a harmonic mean of 6.34. Their density-of-states mass, that of one band with both spins which would hold as many carriers as all their valleys do, is 6.73 mₑ. At the edge's own wavevector, the next band of its spin lies 9.92 eV higher. Among the states within 0.1 eV of the edge, that vertical distance falls to about 8.01 eV. The other spin's edge lies about 1.71 eV higher.", "Holes, whose edge lies at Γ: 2.73 mₑ along a, 16.7 along b and 520 along c, with a harmonic mean of 7.02. Their density-of-states mass, that of one band with both spins which would hold as many carriers as all their valleys do, is 9.08 mₑ. At the edge's own wavevector, the next band of its spin lies 1.24 eV lower. Among the states within 0.1 eV of the edge, that vertical distance falls to about 1.13 eV. The other spin's edge lies about 1.03 eV lower.", "HSE06 puts the conduction bottom at zone-boundary point k = (0.5, 0.5, −0.5), so the electrons' masses may differ from these.", "The gap of these bands, 0.64 eV, is well under HSE06's, 2.19, but HSE06 can overstate the gaps of such compounds, so either may be the nearer.", "The remaining notes are on the crystal's structure and ground state.", "The crystal's relaxation began in space group P-3m1 with 9 atoms in the primitive cell, and didn't keep that symmetry.", "The magnetic order is undecided, since the lowest states are too close to rank with confidence."], "on_the_method": {"known_error": "We have no test on magnets or on bands as narrow as its electrons' and holes', whose masses depend strongly on the functional and the U, and whose real carriers often hop as small polarons."}}, "run_times": {"this_property": ["r²SCAN+U single point with band energies, 5 runs (9 atoms, 384 k-points, spin-polarised): from 14 s (bands at 242 k-points) to 28 s (bands at 1 k-point) on 16 vCPUs, summing to 1.7 min.", "BoltzTraP2, band interpolation and Boltzmann transport (9 atoms, 2 bands, 507 irreducible k-points): 4 s on 4 vCPUs (Intel Xeon).", "Together these used 27 vCPU-minutes."]}}